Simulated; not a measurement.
{"formula": "YPd2Al5", "space_group": "Immm", "property": "optical response and colour of a metal", "method": {"name": "r²SCAN", "program": "dft", "known_error": "In our tests on 21 metals, its reflectance near 633 nm missed the measured one by 4 percentage points in the median, but by 19 to 28 in copper, TiN and AuAl₂, and in an earlier test by 38 in VN."}, "notes": ["The spectrum is that of independent particles, without local fields or spin–orbit coupling. The free electrons' damping isn't calculated, but taken as 0.1 eV. The transitions between bands are smeared by 0.1 eV, and their lifetimes, which would smooth peaks and dips, are left out.", "A reflectance is a flat surface's at normal incidence, and the colour is that of its mirror reflection in daylight. They and ε are means over polarisations. The film is free-standing and has that mean ε, and the sunlight is AM1.5G. The sphere is far smaller than the wavelength, and a value for a range is a mean over photon energy. The dip is the lowest clear local minimum from 390 to 750 nm, and its place is only rough.", "The lowest plasmon is taken as the first energy at which ε₁ rises through zero with an ε₂ under 2, or under 5 if that zero is sharp. The strongest peak of energy loss can lie far higher. Over 8 eV ε₁ often grazes zero, so the plasmon can be many eV wide, and another zero could have counted. Its energy hasn't been tested against measurement."], "values": {"unscreened_plasma_energy_of_free_electrons_eV": 5.22, "least_unscreened_plasma_energy_over_polarisations_eV": 4.89, "polarisation_of_plasmon_and_onset": "along a", "lowest_plasmon_eV": 15.13, "interband_onset_eV": null, "reflectance_percent": {"450 nm": 63, "550 nm": 59, "633 nm": 55, "650 nm": 56}, "permittivity_at_633_nm": {"ε1": 2.2, "ε2": 25}, "dip_in_reflectance": {"wavelength_nm": 620, "reflectance_percent": 55}, "interband_ε2": {"0.5 eV": 44, "0.75 eV": 31, "1 eV": 27, "1.25 eV": 22, "1.5 eV": 24, "2 eV": 24, "3 eV": 14, "5 eV": 6.4}, "colour_CIELAB": {"L*": 81, "a*": -2, "b*": -4, "C*": 4}, "sunlight_absorbed_by_an_opaque_piece_percent": 39, "daylight_through_a_10_nm_film_percent": 16, "width_of_hyperbolic_range_eV": 0.0, "absorption_of_a_small_sphere_in_water_um2_per_um3": {"400 to 700 nm": 12, "700 to 1350 nm": 5.5}, "mean_interband_ε2_from_800_to_2500_nm": 29}, "structure": {"cell": {"a": 3.995, "b": 7.294, "c": 9.734}, "sites": [["Y", "2a", 0, 0, 0], ["Pd", "4j", 0.5, 0, 0.2508], ["Al", "2d", 0.5, 0, 0.5], ["Al", "8l", 0, 0.1886, 0.3517]], "relaxed_in": "r²SCAN", "starting_structure": "a calculated one from the Alexandria database"}, "ground_state": {"method": "r²SCAN", "program": "dft", "energy_above_hull_meV_per_atom": 58, "magnetic_order": "none"}, "notes_on_the_results": {"notes": ["The free electrons' plasma energy is 5.22 eV (5.5 along a, 4.9 along b and 5.3 along c). The plasmon is given for light polarised along a, where the crystal conducts best. That polarisation's ε₁ first rises through zero at 1.99 eV, but with an ε₂ of 22 that is too damped to count as a plasmon. The lowest zero that is sharp, or has little loss, is the plasmon at 15.13 eV.", "Up to 8 eV, the mean ε₂ of the transitions between bands has a local peak of 27 at 2.3 eV. For light polarised along a, the ε₂ of the transitions between bands is already over 1 at 0.3 eV, the lowest energy that is looked at, so no onset is given. A clear window, in which it stays under 1 just above the plasmon, is looked for only where the plasmon lies under 5 eV.", "At 633 nm, by axis, ε is −0.32 + 22i along a, 3.6 + 31i along b and 3.4 + 21i along c. Depending on the polarisation, it reflects 56% along a, 59% along b and 52% along c, a contrast of 7 points.", "The absorption of a small sphere of it in water has no strong, clear peak between 0.5 and 5 eV, but rises to 83 μm² per μm³ by 5 eV. The sphere's plasmon needs ε₁ near −3.5 and a small ε₂.", "From 1.00 eV to 1.99 eV, ε₁ is negative for one polarisation and positive for another, and that is the widest of several such stretches. But to count as hyperbolic it has to be larger in size than ε₂ in both, and no such range is 0.05 eV wide. Within that stretch it comes nearest at 1.28 eV, where ε is −9.5 + 24i along a, 6.9 + 28i along b and −1.0 + 18i along c."]}, "run_times": {"this_property": ["r²SCAN single point with independent-particle optics (8 atoms, 432 k-points, 216-point k-mesh for the optics, 90 bands, k·p interpolation between the k-points): 46 s on 4 vCPUs (AMD EPYC)."]}}